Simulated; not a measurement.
{"formula": "Na2MgZnSb2", "space_group": "Ibam", "property": "spin–orbit splittings at the band edges", "method": {"name": "r²SCAN with spin–orbit coupling", "program": "dft", "known_error": "In our tests on 11 semiconductors with no atom heavier than tellurium, r²SCAN's split-off energies were typically 5% under the measured ones (in Carrier and Wei, arXiv:cond-mat/0403409), while its gaps are usually too narrow, and its spin splittings have had only one test against measurement (Sakano et al., arXiv:1205.3005)."}, "notes": ["The bands, and so the gap, were made self-consistent with spin–orbit coupling, with no atom moved.", "The crystal has an inversion, which with time reversal keeps every level twofold, so no band's spins are split.", "Coordinates of k are in the reciprocal axes of the conventional cell.", "The remaining notes are on the crystal's structure and ground state.", "Without spin–orbit coupling, a narrow gap in r²SCAN+rVV10 of a compound of Sb, Te, Hg or Tl can be too wide as well as too narrow.", "With spin–orbit coupling a gap in r²SCAN+rVV10 is usually too narrow, so it needn't be nearer the real one than the gap without."], "caution": "Some of these results are doubtful; see the notes after them.", "values": {"r²SCAN_gap_without_the_coupling_eV": 0.66, "r²SCAN_gap_with_the_coupling_eV": 0.47, "valence_top_at": "Γ", "conduction_bottom_at": "zone-boundary point k = (0, 1, 0)", "valence_spin_splitting_meV": 0, "valence_spin_splitting_coefficient_α_eV_Å": 0, "conduction_spin_splitting_meV": 0, "conduction_spin_splitting_coefficient_α_eV_Å": 0}, "structure": {"cell": {"a": 6.289, "b": 15.033, "c": 6.448}, "sites": [["Na", "8j", 0.2462, 0.3237, 0], ["Mg", "4a", 0, 0, 0.25], ["Zn", "4b", 0.5, 0, 0.25], ["Sb", "8j", 0.2395, 0.6123, 0]], "relaxed_in": "r²SCAN+rVV10", "starting_structure": "a calculated one from the Alexandria database"}, "ground_state": {"method": "r²SCAN+rVV10", "program": "dft", "energy_above_hull_meV_per_atom": 9, "magnetic_order": "none"}, "notes_on_the_results": {"notes": ["Without the coupling, the valence edge at Γ has three levels within 442 meV. With it, the second pair of levels there lies 224 meV lower than the first, and the third 839 meV lower. The closest fit to one threefold level has a split-off energy of 615 meV. That doesn't count as a value, since levels so far apart may be unrelated, and fit by chance.", "Without the coupling, the conduction edge isn't a threefold level that lies clear of the other bands, so it gets no split-off energy."]}, "run_times": {"this_property": ["r²SCAN single point, 2 runs (12 atoms): 6 s (32 k-points) and 15 s (128 k-points) on 4 vCPUs (Intel Xeon).", "r²SCAN single point with band energies (12 atoms, 75 k-points, bands at 96 k-points): 8 s on 16 vCPUs (AMD EPYC).", "r²SCAN single point with band energies (12 atoms, 75 k-points, bands at 14 k-points): 11 s on 4 vCPUs (Intel Xeon).", "r²SCAN+SOC single point with band energies (12 atoms, 72 k-points, with a search for the band edges over many further k-points): 8 s on 16 vCPUs (AMD EPYC).", "Together these used 6.4 vCPU-minutes."]}}